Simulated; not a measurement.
{"formula": "BaCa5", "space_group": "P4/mmm", "property": "electric field gradients and quadrupole couplings", "method": {"name": "r²SCAN", "program": "dft", "known_error": "In our tests on 74 crystals, 83 quadrupole couplings of various elements lay typically 10% from the measured ones, and within 25% four times in five, though small ones can be far off."}, "notes": ["The gradients are for atoms at rest. Vzz is the tensor's principal value of largest size. A coupling is the size of eQVzz/h, for the isotope's tabulated quadrupole moment Q (Stone, IAEA, INDC(NDS)-0833, 2021). A site's number counts its element's sites in the structure's order."], "caution": "Some of these results are doubtful; see the notes after them.", "structure": {"cell": {"a": 4.017, "c": 17.331}, "sites": [["Ba", "1a", 0, 0, 0], ["Ca", "1d", 0.5, 0.5, 0.5], ["Ca", "2g", 0, 0, 0.3447], ["Ca", "2h", 0.5, 0.5, 0.1868]], "relaxed_in": "r²SCAN", "starting_structure": "a calculated one from the Alexandria database"}, "values": {"sites": {"Ba": {"Vzz_1e21_V_per_m2": -7.21, "asymmetry": 0.0, "Vzz_axis": "along c", "isotope": "137Ba", "quadrupole_coupling_size_MHz": 41.1, "highest_NQR_line_MHz": 20.6}, "Ca1": {"Vzz_1e21_V_per_m2": 0.12, "asymmetry": 0.0, "isotope": "43Ca", "quadrupole_coupling_size_MHz": 0.123, "highest_NQR_line_MHz": 0.026}, "Ca2": {"Vzz_1e21_V_per_m2": 0.16, "asymmetry": 0.0, "isotope": "43Ca", "quadrupole_coupling_size_MHz": 0.159, "highest_NQR_line_MHz": 0.034}, "Ca3": {"Vzz_1e21_V_per_m2": -0.35, "asymmetry": 0.0, "isotope": "43Ca", "quadrupole_coupling_size_MHz": 0.346, "highest_NQR_line_MHz": 0.074}}}, "ground_state": {"method": "r²SCAN", "program": "dft", "energy_above_hull_meV_per_atom": 22, "magnetic_order": "none"}, "notes_on_the_results": {"notes": ["At Ca1, Ca2 and Ca3, a coarser mesh of k-points may change the gradient by up to a quarter, or by 0.04 × 10²¹ V/m² where it is small.", "The remaining notes are on the crystal's structure and ground state.", "The crystal lies 22 meV per atom above another structure of this formula, one from Alexandria in space group P-62m."]}, "run_times": {"this_property": ["r²SCAN single point with electric field gradients (6 atoms, 1,452 k-points): 8 s on 16 vCPUs (AMD EPYC).", "r²SCAN single point with electric field gradients (6 atoms, 676 k-points): 16 s on 4 vCPUs (AMD EPYC).", "Together these used 3.2 vCPU-minutes."]}}